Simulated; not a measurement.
{"formula": "Pr3Sb5O12", "space_group": "I-43m", "property": "lattice thermal conductivity", "of": {"temperature_K": 600}, "method": {"name": "the phonons' Boltzmann equation with three-phonon, four-phonon and isotope scattering, and wave-like tunnelling between branches, on forces from r²SCAN", "program": "Our DFT code, phono3py 4.13 and FourPhonon 1.3, with our own scripts for the force constants", "known_error": "In our tests near 300 K, some in PBEsol, crystals that were too anharmonic for this method or had imaginary modes came out at 0.3 to 4 times the measured value."}, "notes": ["An element's sites are numbered in the order in which the structure lists them.", "Wavevectors q are in the reciprocal axes of the conventional cell.", "Our tests of these vibrations against measurement had no crystal with a partly filled 4f shell in the core.", "The values leave out spin–orbit coupling.", "The remaining notes are on the crystal's structure and ground state.", "Pr is calculated as trivalent, with its 4f electrons held in the core, so their moment and levels are left out. Its PAW file is pslibrary's, regenerated with an added f projector that was set by agreement with VASP.", "Pr's filled 4f level can really lie above the anions' bands, and narrow the gap greatly.", "The gap in r²SCAN is usually too narrow, unless a real 4f level lies inside it.", "The ground state's values with spin–orbit coupling are our DFT code's without it, plus the changes that VASP finds in r²SCAN, since our DFT code can't add it with our PAW files that hold 4f electrons in the core."], "caution": "Some of these results are doubtful; see the notes after them.", "structure": {"cell": {"a": 11.112}, "sites": [["Pr", "12d", 0.25, 0.5, 0], ["Sb", "8c", 0.2476, 0.2476, 0.2476], ["Sb", "12e", 0.2797, 0, 0], ["O", "24g", 0.0971, 0.0971, 0.3897], ["O", "24g", 0.138, 0.138, 0.6671]], "relaxed_in": "r²SCAN", "starting_structure": "a measured one from the Crystallography Open Database"}, "values": {"conductivity_W_per_m_K": null}, "ground_state": {"method": "r²SCAN", "program": "our DFT code", "energy_above_hull_meV_per_atom": 0, "magnetic_order_without_4f_moments": "none"}, "notes_on_the_results": {"notes": ["The conductivity isn't settled, since at 600 K the calculated widths of its phonons are on average 11.8% of their frequencies, and we trust this perturbation theory only up to 8%. The fitted force constants give no imaginary phonon.", "The solution itself came to 1.11 W/(m K), as a mean over directions. That and the figures below may be far off, and count as no values. In our tests, crystals that were too anharmonic mostly came out at 0.4 to 0.9 times their measured conductivities, but CuI at 4 times. The force constants were fitted to the forces in 36 randomly displaced supercells, with Born charges found by perturbation theory in our DFT code with r²SCAN.", "The heat capacity is 2.28 MJ/(m³ K). In displacements as large as classical thermal motion's, the cubic forces are 22% of the harmonic ones. The strongest bonds set that figure, which says little of a loosely held atom. Over all the modes, most of which carry little heat, the phonons' widths are on average 11.8% of their frequencies. Four-phonon collisions make 26% of the scattering of those that carry the heat.", "Half of the heat is carried by phonons below 31 cm⁻¹, and nine tenths below 152, in a spectrum that reaches 703. Half is carried by free paths of over 18 nm, in modes that hold 0.25% of the heat capacity. Half is carried by phonons that are faster than 2.4 km/s, and half by those that live longer than 5.1 ps. These medians follow whichever modes still carry the heat, so more scattering can raise them.", "By frequency, in steps of 50 cm⁻¹ from zero, the shares of the heat are 79, 8, 3, 2, 1, 1 and 1%, with 5% above 350. By branch, counted from the lowest at each wavevector, the first 6 carry 19, 42, 21, 0, 0 and 0%, and the other 114 together 17%.", "These are the 8 modes with the largest shares of the heat on this mesh of 125 wavevectors, each with its number of equivalent wavevectors, its frequency, speed and lifetime, and their joint share: branch 2 at q = (1/5, 1/5, 0), ×12, 23 cm⁻¹, 2.5 km/s, 23 ps, 32.7%; branch 3 at q = (1/5, 1/5, 0), ×12, 36 cm⁻¹, 3.9 km/s, 5.2 ps, 17.4%; branch 1 at q = (1/5, 1/5, 0), ×12, 21 cm⁻¹, 2.4 km/s, 10 ps, 12.4%; branch 2 at q = (2/5, 1/5, 1/5), ×24, 37 cm⁻¹, 2.0 km/s, 4.1 ps, 5.5%; branch 3 at q = (2/5, 0, 0), ×6, 51 cm⁻¹, 3.5 km/s, 3.6 ps, 4.0%; branch 1 at q = (2/5, 1/5, 1/5), ×24, 35 cm⁻¹, 2.0 km/s, 2.7 ps, 3.4%; branch 1 at q = (2/5, 0, 0), ×6, 29 cm⁻¹, 2.2 km/s, 4.6 ps, 2.0%; branch 2 at q = (2/5, 0, 0), ×6, 29 cm⁻¹, 2.2 km/s, 4.6 ps, 2.0%. The modes nearest Γ also stand for the longer waves that the mesh misses, so their shares, and those of the lowest frequencies, depend on the mesh. The four-phonon rates are sampled at random, so the lifetime and share of a mode that is scattered mostly that way can be far off.", "It would be 16% higher without four-phonon scattering, the same with one isotope of each element, and the same by relaxation times. Tunnelling between modes gives 56% of it, or 0.62 W/(m K), which is left out of the shares of the heat above. Our own correction for the longest sound waves, which phono3py's mesh samples poorly, gives 12% of the conductivity. In grains of 100 nm, whose walls scatter every phonon, it is 0.99 W/(m K), or 89% as much. That includes 0.62 W/(m K) of tunnelling, which was calculated again with the walls' scattering added to the modes' widths. Of the heat in those grains, tunnelling aside, half is carried below 36 cm⁻¹ and nine tenths below 209, and the lowest three branches carry 77%. Tunnelling isn't calculated again for the mean values without four-phonon scattering and with one isotope of each element, but is held at 0.62 W/(m K).", "By the fitted force constants, the lowest optical mode at Γ is 53 cm⁻¹, with 63% of its kinetic energy on Sb (55% on Sb2) and 34% on Pr; and the lowest mode of the waves that double the cell, at N, is 42 cm⁻¹, moving the atoms mostly across the wavevector, with 54% of its kinetic energy on Sb (39% on Sb2 and 15% on Sb1), 34% on Pr and 12% on O. A mode can be low because its atoms are heavy, so these shares needn't show which atom is held most loosely.", "At 600 K its phonons are strongly damped. Heat then also shifts their frequencies, which is left out, and can change the value by a third or more. The 4f levels of Pr, which scatter phonons and hold heat in a real crystal, are left out.", "A separate calculation of its harmonic spectrum, by frozen waves, found no imaginary mode at its own wavevectors."]}, "run_times": {"this_property": ["Drawing of randomly displaced supercells: 3 s on 4 vCPUs (AMD EPYC).", "Our DFT code, r²SCAN single point, 40 runs: from 9 s (120 atoms, 2 k-points) to 99 s (200 atoms, 4 k-points) on 16 vCPUs, summing to 29 min.", "Our DFT code, r²SCAN DFPT permittivity and Born charges with their ground state (40 atoms, 3×3×3 k-mesh, 4×4×4 k-mesh for the field's response in a reduced basis): 6.7 min on 16 vCPUs (AMD EPYC).", "phono3py and FourPhonon, phonon Boltzmann transport with three-phonon scattering and randomly sampled four-phonon processes, after a fit of force constants to given forces (40 atoms, 125 three-phonon q-points): 1.9 min on 16 vCPUs (AMD EPYC).", "Together these used 9.9 vCPU-hours."]}}